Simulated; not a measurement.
{"formula": "V3Cr3As2", "space_group": "R32", "property": "relaxed structure and formation energy", "method": {"name": "r²SCAN", "program": "dft", "known_error": "On magnetic metals in our tests, it missed measured formation enthalpies by 0.08 eV per atom and volumes by 2% on average. Its competing phases and elements may have used any of our builds. Put on one zero, their energies agreed within 0.13 meV per atom in nine of ten, but about one magnetic run in fifty ended in another state."}, "notes": ["A learned potential took the relaxation's first steps, and DFT finished it. No distortion of lower symmetry was looked for, except any that an order of spins or orbitals brings, so the crystal may be unstable against one.", "The hull is built from a list of measured and predicted phases of these elements, in the same method. Most of those were relaxed by a learned potential and then loosely by DFT, which in a few left the potential's cell as it was.", "In our tests the cohesive energies of 22 transition metals missed by 0.4 eV per atom on average, and a compound carries its elements' errors in proportion.", "The states at the Fermi level are averaged over about 0.1 eV.", "Our list of phases has no other structure of this formula, so none was compared.", "r²SCAN puts the magnetic metals Cr, Fe and Co too low in energy beside many of their compounds, so one that has been made can seem unstable, most of all where that element is among its competing phases. In our tests, the formation energies of CoSb, Co₂P, Zr₂Co, HfCo₂, FeGe, FeSi and Cr₃Si lay about 0.1 to 0.2 eV per atom above measured ones, but those of Pt's alloys with Cr or Fe (CrPt₃, FePt, FePt₃ and Fe₃Pt) lay about as far below."], "caution": "Some of these results are doubtful; see the notes after them.", "structure": {"cell": {"a": 6.535, "c": 8.025}, "sites": [["V", "9d", 0.2489, 0, 0], ["Cr", "9e", 0.7484, 0, 0.5], ["As", "6c", 0, 0, 0.253]], "relaxed_in": "r²SCAN", "before_relaxation": {"source": "a calculated one, made by putting other elements into a structure from the Materials Project or the Crystallography Open Database and relaxing it with the learned potential PET-OMat", "space_group": "R32", "cell": {"a": 6.568, "c": 8.047}, "sites": [["V", "9d", 0.2508, 0, 0], ["Cr", "9e", 0.7498, 0, 0.5], ["As", "6c", 0, 0, 0.2512]]}}, "values": {"formation_energy_eV_per_atom": -0.252, "energy_above_hull_meV_per_atom": 130, "cohesive_energy_eV_per_atom": 4.03, "band_gap_eV": 0.0, "states_at_fermi_level_per_eV_per_atom": 0.58, "unenhanced_sommerfeld_coefficient_mJ_per_K2_per_mol_of_atoms": 1.36, "density_g_per_cm3": 7.7, "volume_Å3_per_atom": 12.37, "magnetic_order": "ferrimagnetic", "kind_of_order_is_decided_in_this_method": true, "net_moment_μB_per_formula_unit": 0.96, "dimensions_of_bonding": 3, "is_polar": false, "nearest_neighbours_Å": {"V–Cr": 2.31, "Cr–As": 2.58}, "neighbours": {"V": "6 Cr (2 at 2.31, 2 at 2.82 and 2 at 2.84 Å), 4 As (2 at 2.58 and 2 at 2.60 Å) and 4 V (2 at 2.82 and 2 at 2.84 Å)", "Cr": "6 V (2 at 2.31, 2 at 2.82 and 2 at 2.84 Å), 4 As at 2.58 Å and 4 Cr (2 at 2.83 and 2 at 2.85 Å)", "As": "6 Cr at 2.58 Å and 6 V (3 at 2.58 and 3 at 2.60 Å) [AsCr₆V₆ icosahedron]"}, "lowest_mixture_of_other_formulas": [{"formula": "V4As3", "space_group": "C2/m", "share_of_atoms": 0.525, "formation_energy_eV_per_atom": -0.629, "structure_is_from": "the Materials Project"}, {"formula": "Cr", "share_of_atoms": 0.375}, {"formula": "V3As", "space_group": "Pm-3n", "share_of_atoms": 0.1, "formation_energy_eV_per_atom": -0.527, "structure_is_from": "the Materials Project"}], "energy_above_that_mixture_meV_per_atom": 130}, "notes_on_the_results": {"notes": ["Through its 4 As, V shares edges with 4 V and 6 Cr, and corners with 12 V (V–As–V 113 to 126°) and 12 Cr. Through its 4 As, Cr shares edges with 6 V and 4 Cr, and corners with 12 V and 12 Cr (Cr–As–Cr 113 to 127°).", "The formation energy is relative to bcc V, antiferromagnetic bcc Cr and black As (not its usual form).", "DFT often gives a metal weak moments that the real one lacks, so this one's may not be real."]}, "run_times": {"relaxation_and_ground_state": ["r²SCAN single point, 7 runs (8 atoms): from 11 s (500 k-points, light settings) to 44 s (864 k-points, spin-polarised) on 4 vCPUs (AMD EPYC), summing to 2.5 min.", "r²SCAN single point, 15 runs (spin-polarised, light settings): from 10 s (16 atoms, 6×6×6 k-mesh) to 45 s (8 atoms, 500 k-points) on 16 vCPUs (AMD EPYC), summing to 6.0 min.", "r²SCAN relaxation, 4 runs (8 atoms, spin-polarised): from 22 s (500 k-points, 5 steps) to 77 s (500 k-points, 9 steps) on 16 vCPUs (AMD EPYC), summing to 3.1 min.", "r²SCAN single point, 2 runs (8 atoms, spin-polarised, light settings): 83 s (500 k-points) and 95 s (432 k-points) on 4 vCPUs (AMD EPYC).", "r²SCAN single point with band energies (8 atoms, 864 k-points, bands at 213 k-points, spin-polarised): 23 s on 16 vCPUs (AMD EPYC).", "Together these used 2.9 vCPU-hours."]}}